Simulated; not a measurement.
{"step": "Al(CH2CHCH2)I* → Al(CH2CHCH2)* + I*", "face": "IrAl(110)", "about": "Part of a network of reactions for the thermal atomic layer deposition of IrAl on itself. The slab was cut from the crystal at rev-vdW-DF2's lattice (a = 3.006 Å), and is 6.5 Å thick, with its lowest 50% of atoms held and Al and Ir outermost. In rev-vdW-DF2 it had the lowest surface energy, by only 1 to 3%, of 8 endings of 5 low-index faces that aren't polar, each in its smallest cell, at chemical potentials midway between those of the film's equilibria with its two neighbouring solids. In rev-vdW-DF2's tests of this slab with Cl, CO and an adatom, a finer k-mesh than the energies' moved an energy of adsorption by up to 0.04 eV (2.2%), a wider cell (where the site was the same) by 0.02 eV (1.0%), and more held layers by 0.08 eV (4.1%), where the percentages are of those energies' mean size.", "method": "Plane-wave PAW DFT in our DFT code. rev-vdW-DF2 made the structures and vibrations, from starts that learned potentials proposed, and r²SCAN+rVV10, optB88-vdW and RPBE are single points on those structures. optB88-vdW is close kin to rev-vdW-DF2, so their agreement shows little, and RPBE has no dispersion, so it binds large fragments too weakly. A star marks what is adsorbed. Each fragment is alone in its cell on a clean face, where a film that grows is crowded and rough. Energies are electronic, with no zero-point energy unless they say so. The slab is Al32Ir32, with its lowest 32 atoms held, in a cell of 1.02 nm² by 25 Å, with a dipole correction. Its k-mesh is 2×2 shifted for structures and 3×3 for energies, which are extrapolated from a Gaussian smearing of 0.2 eV. Each energy had a search for lower electronic states. rev-vdW-DF2's also tested for a magnet, and the other methods have spin only where it found one. Wavenumbers are with the slab held still, so by the reduced mass the stretch of a bond to one of its atoms is too low, by up to about half where that atom is much the lighter. Reactants and products are each at their lowest found, and apart, from runs that aren't among those timed here. Atoms count as bonded within 1.22 times the sum of their covalent radii plus 0.1 Å, and hollows of different stacking aren't told apart.", "search": "The learned potential PET-MAD began 18 scans and 40 guesses with the bonds half made, and refined the lowest, which it also tried at 24 other places. Another learned potential climbed from 32 copies of the lowest tops. DFT tried 4 of the lowest paths, and a lower one may exist. Moves between sites and conformers are taken to be faster than the step. One calculator jumped between all these structures, which is the likely cause of any warning on its trajectory's energy.", "known_errors": ["Against 15 barriers of small molecules on Ru, Rh, Ir and NiAl, derived from measurements (three are those of functionals that match molecular beams, one of them RPBE), the mean absolute error was 0.41 eV (46% of the mean size) in rev-vdW-DF2, 0.50 (55%) in r²SCAN+rVV10, 0.35 (39%) in optB88-vdW and 0.16 (18%) in RPBE. On average rev-vdW-DF2 put the 7 from the gas 0.56 eV (77%) too low, the 5 splittings on the surface 0.29 eV (31%) too low and the 3 recombinations 0.28 eV (22%) too high. In rev-vdW-DF2, 29 differences between them of over 0.2 eV (0.87 on average) were 58% off, and 86% had the right sign. So rev-vdW-DF2 missed our pass mark (0.2 eV and 25%, with differences under 50% off and 85% right in sign). RPBE met it. Trends between faces are barely tested. No measured case had a halogen, a precursor or a large ligand, or was on Mo or a silicide.", "In all 26 whole reactions that were checked against tabulated enthalpies (of metal halides, carbonyls and RuO₄), all four methods put the way from the gaseous precursor to the film too far uphill, by a mean 1.6 to 1.9 eV a molecule (47% to 57% of the mean size). Their spread doesn't show this error, and how it's shared among the steps is unknown.", "A random 162 steps were searched again on PET-MAD alone, about three times as hard and from another seed. In rev-vdW-DF2 its top was over 0.1 eV lower (about 14% of a typical barrier) in 24, and that much higher in 11. Only 10 of the lower ones were converged saddles that lead to the products, and those were at most 0.5 eV lower.", "As a test of the program alone, VASP made r²SCAN+rVV10 single points on the same structures for 1099 steps of smaller fragments without spin. Its barriers differed from our DFT code's by a mean 0.004 eV (0.6% of their mean size), and by at most 0.03."], "outcome": "The top is a saddle that was converged on DFT's forces, with a negative curvature along its mode. DFT relaxations from its two sides gave the structures before and after it. Those could stop at 0.05 eV/Å, so either may be a shelf and no true minimum. It's the highest point of a path of several stages, not all of which DFT followed. This stage only stretches the bond past its limit, and the step then ends over a later saddle, 0.23 eV lower in rev-vdW-DF2.", "reaction_energy_eV": {"rev-vdW-DF2": -0.04, "r²SCAN+rVV10": -0.1, "optB88-vdW": 0.07, "RPBE": 0.19, "range": "0.29 eV, of values near zero (0.17 eV without RPBE)", "signs": "differ"}, "in_rev-vdW-DF2": {"apart": {"Al(CH2CHCH2)I*": "Al to 2 Al and 2 Ir; C to 1 Ir (×2)", "Al(CH2CHCH2)*": "Al to 1 Al and 2 Ir; C to 1 Ir (×2)", "I*": "I to 1 Al and 2 Ir"}, "along_the_path": {"before": {"eV_against_the_top_on_the_structures_mesh": -0.48, "parting_Al1–I10_Å": 2.7, "bonded": "Al to 1 Al and 1 Ir; C to 1 Ir (×2); I to 1 Ir"}, "top": {"eV_against_the_top_on_the_structures_mesh": 0.0, "parting_Al1–I10_Å": 2.87, "bonded": "Al to 2 Al and 2 Ir; I to 1 Al and 1 Ir"}, "after": {"eV_against_the_top_on_the_structures_mesh": -0.25, "parting_Al1–I10_Å": 3.52, "bonded": "Al to 2 Al and 2 Ir; I to 1 Al and 2 Ir"}}, "at_the_top": {"bonds_to_the_slab_Å": {"Al1–Ir(s)": [2.38, 2.74], "Al1–Al(s)": [2.92, 3.08], "I10–Ir(s)": [2.82], "I10–Al(s)": [3.03]}, "own_bonds_Å": {"C2–C5": 1.35, "Al1–C7": 2.0, "C5–C7": 1.48, "Al1–I10": 2.87}, "bader_charge_e": 0.83, "bader_charges_e": {"Al1": 1.9, "C2": -0.07, "C5": -0.06, "C7": -0.62, "I10": -0.42}, "work_function_eV": {"clean": 5.22, "with_it": 4.6}, "d_band_centre_of_the_bonded_atoms_when_clean_eV": -1.69, "largest_move_of_a_slab_atom_Å": 0.2, "wavenumbers_cm-1": "18i 12 36 48 89 101 123 162 167 230 301 406 559 663 710 865 916 958 998 1002 1167 1278 1378 1413 1580 2961 3014 3032 3039 3131", "structure_Å": "Al1 0.00 0.00 1.91; C2 -3.00 1.39 3.15; H3 -3.58 0.47 3.06; H4 -3.53 2.33 2.97; C5 -1.69 1.38 3.50; H6 -1.18 2.34 3.59; C7 -0.87 0.17 3.70; H8 -1.47 -0.74 3.86; H9 -0.13 0.27 4.51; I10 2.23 1.70 2.51; Al(s) -1.52 1.49 -0.09; Al(s) 2.06 -1.07 -0.10; Ir(s) -0.56 -1.01 -0.16; Ir(s) 1.12 1.52 -0.07; Al(s) 3.81 1.44 -0.06"}}, "run_times": ["a search for a fragment's poses with the learned potential PET-MAD (74 atoms): 519 s on 16 vCPUs (AMD EPYC).", "a search for a step's saddles with the learned potential PET-MAD (74 atoms): 468 s on 16 vCPUs (Intel Xeon).", "rev-vdW-DF2 search for a saddle and its ends in our DFT code, with the learned potential PET-MAD choosing the steps, 4 runs (74 atoms): 478 to 1,610 s each on 16 vCPUs (AMD EPYC, Intel Xeon).", "rev-vdW-DF2 relaxation of a slab in our DFT code (64 atoms): 18 s on 16 vCPUs (AMD EPYC).", "rev-vdW-DF2 single point on a slab in our DFT code, with a search for lower electronic states, 3 runs (64 to 74 atoms): 13 to 297 s each on 16 vCPUs (AMD EPYC, Intel Xeon).", "r²SCAN+rVV10 single point on a slab in our DFT code, with a search for lower electronic states, 2 runs (64 to 74 atoms): 79 to 94 s each on 16 vCPUs (AMD EPYC).", "optB88-vdW single point on a slab in our DFT code, with a search for lower electronic states, 2 runs (64 to 74 atoms): 30 to 155 s each on 16 vCPUs (AMD EPYC, Intel Xeon).", "RPBE single point on a slab in our DFT code, with a search for lower electronic states, 2 runs (64 to 74 atoms): 19 to 103 s each on 16 vCPUs (AMD EPYC, Intel Xeon).", "searches for saddles and their ends with a learned potential, and not DFT (74 atoms): 26 s on one shared H100.", "rev-vdW-DF2 force constants of an adsorbate by finite differences in our DFT code, 2 runs (74 atoms): 297 to 1,134 s each on 16 vCPUs (AMD EPYC, Intel Xeon)."]}